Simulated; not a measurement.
{"property": "migration barrier of a dopant or an impurity", "host": "TiC", "host_structure": "rock-salt", "guest": "Pd", "defect": "Pd on a site of Ti, paired with a vacancy of Ti", "definition": "The highest point of the lowest path that was found on which the guest can travel without end in at least one direction, counted from the defect's lowest form (a form is a relaxed local minimum). As for diffusion in equilibrium, the path needn't pass through that form, though a guest that starts there has to get out of it first. In r²SCAN that form isn't the plain pair here, but the same atoms rearranged: Pd on a site of Ti, with a site of C empty 2.2 Å from its own, and a host atom on another element's site. Only paths on which the vacancy stays within 4.4 Å of the guest's site count, so the path has any way that the vacancy needs round the guest as well as their exchange. At most one host atom may be on a site of another element, and it has to stay near the guest. It leaves out the energy to form the vacancy.", "method": "Plane-wave PAW DFT in our DFT code, on the host's r²SCAN lattice, with the supercell fixed and all atoms free. Forms were relaxed from many starts and joined by climbing-image elastic bands, in r²SCAN at 420 eV, in 128 sites with 2×2×2 k-points. In all it took 72 relaxations and 85 bands in r²SCAN. r²SCAN's barrier is from single points on the deciding structures, at 520 eV with 4×4×4 k-points. It has no spin polarisation. There is no zero-point, thermal, spin–orbit or added dispersion term.", "known_errors": "r²SCAN missed 10 measured activation energies of solutes in Cu and Al by 0.23 eV on average (at worst 0.56 too low). No other host was checked. The search can miss a lower form or path. A second one, with other random starts and twice the effort, moved 3 of 97 barriers by over 0.1 eV. VASP, on the same structures, came within 0.02 eV of 18 r²SCAN barriers of closed-shell defects in hosts with a gap, on average, and 0.11 at worst.", "doubts": ["The C atoms round a vacancy of Ti can bond to each other in many ways, of which a search meets only some. A missed form would make this barrier too low, and a missed path too high. Going by like guests in r²SCAN, those errors could reach about 1 and 2 eV.", "Some of these results are doubtful; see the notes after them."], "migration_barrier_eV": {"r2SCAN": 6.43}, "r2SCAN_barrier_is_for_travel": "in all three dimensions", "highest_hop_in_which_the_guest_moves": {"top_over_the_lowest_form_eV": {"r2SCAN": 4.42}, "top_over_its_own_lower_end_in_r2SCAN_as_relaxed_eV": 3.51}, "directions": {"about": "These are r²SCAN's as relaxed, and those by extent count from form A. Directions and planes are in the conventional cell, and stand for their equivalents, which together may span more dimensions than one path does. All but the lowest had a lighter search, and so are upper bounds.", "r2SCAN_barriers_by_extent_of_travel_eV": {"in all three dimensions": 6.37}}, "path": {"about": "Structures and energies here are r²SCAN's as relaxed, before the final single points, and energies count from form A. A letter stands for all of a form's copies by symmetry, and a hop may be taken either way. Up to five of the lowest forms are listed, with those on the path. Other atoms than those named may lie well off their sites. In this host, C atoms can leave their sites and bond to each other inside the vacancy of Ti, which a form's words don't show, so one that reads as the plain pair may not be.", "forms": {"A": {"r2SCAN_energy_eV": 0.0, "is": "Pd on a site of Ti, with a site of C empty 2.2 Å from its own, and a host atom on another element's site. Nearest to the guest are 4 C at 2.16 to 2.17 Å."}, "B": {"r2SCAN_energy_eV": 0.53, "is": "Pd on a site of Ti, with a site of C empty 2.2 Å from its own, and a host atom on another element's site. Nearest to the guest are 5 C at 2.14 to 2.38 Å."}, "C": {"r2SCAN_energy_eV": 0.56, "is": "Pd on a site of Ti, with a site of C empty 2.2 Å from its own, and a host atom on another element's site. Nearest to the guest are 4 C at 2.16 to 2.23 Å."}, "D": {"r2SCAN_energy_eV": 0.91, "is": "Pd on a site of Ti, with a site of C empty 2.2 Å from its own, and a host atom on another element's site. Nearest to the guest are 5 C at 2.16 to 2.28 Å."}, "E": {"r2SCAN_energy_eV": 1.35, "is": "Pd on a site of Ti, with a site of C empty 2.2 Å from its own, and a host atom on another element's site. Nearest to the guest are 5 C at 2.04 to 2.19 Å."}, "F": {"r2SCAN_energy_eV": 1.35, "is": "Pd on a site of Ti, with a site of C empty 2.2 Å from its own, and a host atom on another element's site. Nearest to the guest are 5 C at 2.13 to 2.25 Å."}, "G": {"r2SCAN_energy_eV": 2.92, "is": "Pd on a site of Ti, with a site of C empty 2.2 Å from its own, and a host atom on another element's site. Nearest to the guest are 3 C at 2.13 to 2.19 Å."}, "H": {"r2SCAN_energy_eV": 2.93, "is": "Pd on a site of Ti, with a site of C empty 2.2 Å from its own, and a host atom on another element's site. Nearest to the guest are 4 C at 2.24 to 2.34 Å."}, "I": {"r2SCAN_energy_eV": 3.07, "is": "Pd on a site of Ti, with a site of C empty 2.2 Å from its own, and a host atom on another element's site. Nearest to the guest are 4 C at 2.15 to 2.25 Å."}, "J": {"r2SCAN_energy_eV": 3.31, "is": "Pd on a site of Ti, with a site of C empty 2.2 Å from its own, and a host atom on another element's site. Nearest to the guest are 4 C at 2.16 to 2.21 Å."}, "K": {"r2SCAN_energy_eV": 3.55, "is": "Pd on a site of Ti, with a site of C empty 2.2 Å from its own, and a host atom on another element's site. Nearest to the guest are 4 C at 2.10 to 2.24 Å."}, "L": {"r2SCAN_energy_eV": 3.78, "is": "Pd on a site of Ti, with a site of C empty 2.2 Å from its own, and a host atom on another element's site. Nearest to the guest are 4 C at 2.15 to 2.23 Å."}, "M": {"r2SCAN_energy_eV": 4.15, "is": "Pd 0.7 Å from a site of Ti, with a site of Ti empty 2.2 Å from its own, and a host atom on another element's site. Nearest to the guest are 1 C at 1.98 Å and 4 C at 2.18 to 2.29 Å."}}, "hops": [{"hop": 1, "between": ["A", "B"], "largest_moves": "C by 1.6 Å and C by 1.4 Å", "r2SCAN_energies_along_it_eV": [0.0, 0.94, 1.73, 2.51, 3.29, 2.73, 2.22, 1.13, 0.52]}, {"hop": 2, "between": ["D", "B"], "largest_moves": "C by 1.4 Å", "r2SCAN_energies_along_it_eV": [0.91, 1.12, 1.42, 0.85, 0.53]}, {"hop": 3, "between": ["M", "D"], "largest_moves": "Pd by 2.6 Å", "r2SCAN_energies_along_it_eV": [4.15, 4.29, 4.24, 4.41, 4.17, 3.97, 2.99, 1.47, 0.91]}, {"hop": 4, "between": ["F", "M"], "largest_moves": "C by 2.9 Å and Pd by 0.7 Å", "r2SCAN_energies_along_it_eV": [1.35, 1.9, 3.24, 3.63, 4.16, 4.33, 4.74, 5.38, 4.72, 4.33, 4.15]}, {"hop": 5, "between": ["D", "F"], "largest_moves": "C by 0.7 Å", "r2SCAN_energies_along_it_eV": [0.91, 1.2, 1.4, 1.38, 1.35]}, {"hop": 6, "between": ["A", "G"], "largest_moves": "C by 1.9 Å", "r2SCAN_energies_along_it_eV": [0.0, 1.35, 3.71, 3.46, 3.43, 3.46, 2.92]}, {"hop": 7, "between": ["G", "H"], "largest_moves": "C by 1.4 Å", "r2SCAN_energies_along_it_eV": [2.92, 3.62, 3.39, 3.07, 2.93]}, {"hop": 8, "between": ["H", "K"], "largest_moves": "C by 1.9 Å and C by 1.4 Å", "r2SCAN_energies_along_it_eV": [2.93, 3.44, 3.82, 4.01, 4.65, 4.27, 3.91, 3.61, 3.55]}, {"hop": 9, "between": ["K", "I"], "largest_moves": "C by 0.7 Å", "r2SCAN_energies_along_it_eV": [3.55, 3.57, 3.6, 3.39, 3.07]}, {"hop": 10, "between": ["I", "J"], "largest_moves": "C by 1.2 Å", "r2SCAN_energies_along_it_eV": [3.07, 3.84, 3.88, 3.66, 3.36]}, {"hop": 11, "between": ["L", "J"], "largest_moves": "C by 0.6 Å", "r2SCAN_energies_along_it_eV": [3.78, 3.83, 3.8, 3.45, 3.31]}, {"hop": 12, "between": ["L", "L"], "largest_moves": "Ti by 2.2 Å", "r2SCAN_energies_along_it_eV": [3.78, 4.18, 4.94, 5.88, 6.37, 5.64, 4.34, 3.78], "is_the_highest": true}], "a_sequence_of_hops_that_repeats": [1, 2, 3, 4, 5, 2, 1, 6, 7, 8, 9, 10, 11, 12, 11, 10, 9, 8, 7, 6], "at_the_highest_saddle": "Nearest to the guest are 4 C at 2.11 to 2.22 Å."}, "r2SCAN_as_relaxed_by_sites_in_the_supercell_eV": {"128": 6.37}, "structures": {"about": "The cells are the host's r²SCAN ones. The atoms are those within 4.5 Å of the guest, in Å from it, as r²SCAN relaxed them. The saddle needn't lie beside the lowest form.", "space_group": "Fm-3m (225)", "conventional_cell_ang": [[4.328, 0.0, 0.0], [0.0, 4.328, 0.0], [0.0, 0.0, 4.328]], "supercell_ang": [[0.0, 8.655, 8.655], [8.655, 0.0, 8.655], [8.655, 8.655, 0.0]], "lowest_form": ["Pd 0.00 0.00 0.00", "C 0.11 0.10 2.16", "C 0.10 0.11 -2.16", "C 0.08 -2.16 0.00", "C -2.16 0.09 0.00", "Ti -2.09 -2.09 0.00", "Ti 0.07 -2.09 2.13", "Ti -2.09 0.08 -2.14", "Ti -2.10 0.08 2.14", "Ti 0.08 -2.09 -2.15", "Ti 2.22 -2.21 0.00", "Ti -2.22 2.22 0.00", "Ti 2.21 0.07 -2.24", "Ti 0.06 2.22 2.24", "Ti 2.24 0.05 2.24", "Ti 0.04 2.24 -2.24", "C -2.09 -2.08 2.15", "C -2.08 -2.08 -2.15", "C 2.19 2.90 -0.58", "C 2.90 2.20 0.57", "C 2.29 2.19 1.90", "C 2.18 2.29 -1.90", "C 2.23 -2.08 2.14", "C -2.08 2.22 2.14", "C 2.22 -2.07 -2.15", "C -2.08 2.23 -2.14", "Ti 0.06 -4.28 0.00", "Ti -4.28 0.06 0.00", "Ti 0.06 0.06 4.31", "Ti 0.06 0.06 -4.31"], "highest_saddle": ["Pd 0.00 0.00 0.00", "C 0.03 -2.11 0.03", "C -0.22 2.15 -0.22", "C -2.22 0.07 0.03", "C 0.03 0.07 -2.22", "Ti 1.06 2.56 1.06", "Ti -2.16 -2.06 0.01", "Ti 0.01 -2.06 -2.16", "Ti -2.16 0.06 -2.16", "Ti 0.02 -2.19 2.16", "Ti 2.16 -2.19 0.02", "Ti -0.04 2.22 -2.18", "Ti -2.18 2.22 -0.04", "Ti -2.25 0.04 2.16", "Ti 2.16 0.04 -2.25", "Ti 2.29 0.08 2.29", "C -2.14 -2.07 -2.14", "C -2.14 -2.07 2.16", "C 2.16 -2.07 -2.14", "C 2.23 2.20 -1.93", "C -1.93 2.20 2.23", "C 2.16 -2.06 2.16", "C -0.73 2.26 2.91", "C 2.91 2.26 -0.73", "C -2.17 2.23 -2.17", "C 2.36 2.11 2.36", "Ti -0.01 -4.23 -0.01", "Ti -4.33 0.09 0.00", "Ti 0.00 0.09 -4.33", "Ti -0.01 0.04 4.45", "Ti 4.45 0.04 -0.01"]}, "notes_on_the_results": {"doubts": ["The search reached its limit of time before it had tried every likely hop, so a lower path is likelier than usual."]}, "warnings_in_any_run_including_those_set_aside": {"cutoff_below_recommended": "The cutoff of 420 eV is below the recommended 500 eV.", "neb_electronic_states": "The barrier may be based on energies from two different electronic states.", "neb_end_point": "The last end point has a residual force of 0.108 eV/Å, so the barrier from this end point is underestimated."}, "run_times": ["a stretch of the search, which is many r²SCAN relaxations and elastic bands, in our DFT code, 12 runs (127 atoms): 900 to 6,974 s each on 16 vCPUs (AMD EPYC).", "r²SCAN single point, at the higher cutoff and on the finer mesh, in our DFT code, 3 runs (127 atoms): 344 to 413 s each on 16 vCPUs (AMD EPYC)."]}